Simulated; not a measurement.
{"formula": "Ba3Rh2Sn4", "space_group": "C2/m", "property": "plasma frequency and Fermi velocity", "method": {"name": "r²SCAN", "program": "The DFT code and BoltzTraP2 26.3.1", "known_error": "In our tests on 28 metals, its plasma frequencies missed the measured ones by 13% in the median and were mostly too high, most of all in the magnets Fe and FeSn, at 1.7 and 2.6 times the measured."}, "notes": ["BoltzTraP2 interpolated the bands from 644 irreducible k-points. The sums over the Fermi surface are at 300 K, without spin–orbit coupling. The plasma frequency is Drude's, unscreened. All electrons are taken to have one mean free path λ, which isn't calculated. Correlations that make electrons heavier are left out."], "structure": {"cell": {"a": 12.7, "b": 4.775, "c": 9.138, "beta": 101.91}, "sites": [["Ba", "2a", 0, 0, 0], ["Ba", "4i", 0.4005, 0, 0.3087], ["Rh", "4i", 0.2863, 0, 0.6236], ["Sn", "4i", 0.1292, 0, 0.3902], ["Sn", "4i", 0.2834, 0, 0.9141]], "relaxed_in": "r²SCAN", "starting_structure": "a calculated one from the Alexandria database"}, "values": {"plasma_frequency_eV": 2.33, "rms_fermi_velocity_1e5_m_per_s": 3.36, "resistivity_times_mean_free_path_1e-16_ohm_m2": 33.3, "lowest_plasma_frequency_eV": 1.77, "highest_plasma_frequency_eV": 2.61, "resistivity_times_mean_free_path_along_best_axis_1e-16_ohm_m2": 27.0, "resistivity_times_mean_free_path_along_worst_axis_1e-16_ohm_m2": 55.7}, "ground_state": {"method": "r²SCAN", "program": "dft", "energy_above_hull_meV_per_atom": 59, "magnetic_order": "none"}, "notes_on_the_results": {"notes": ["The plasma frequency is 2.61 eV along [10−1], 2.52 along b and 1.77 at 18° from [101], with a root mean square of 2.33. On their own k-mesh, these sums have 0.55 states per eV and atom at the Fermi level.", "The resistivity times λ is 27.0 × 10⁻¹⁶ Ω m² along b, 28.5 at 9° from [10−1] and 55.7 at 10° from [101], with a harmonic mean of 33.3."]}, "run_times": {"this_property": ["r²SCAN single point with band energies, 5 runs (9 atoms, 192 k-points): from 12 s (bands at 86 k-points) to 29 s (bands at 320 k-points) on 16 vCPUs, summing to 1.9 min.", "BoltzTraP2, band interpolation and Boltzmann transport, 3 runs (9 atoms, 6 bands): from 4 s (86 irreducible k-points) to 5 s (644 irreducible k-points) on 4 vCPUs (AMD EPYC), summing to 13 s.", "Together these used 31 vCPU-minutes."]}}